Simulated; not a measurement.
{"fragment": "SiBrN(CH3)2", "formula": "SiC2H6NBr", "face": "NbSi₂(10-12)", "about": "Part of a network of reactions for the thermal atomic layer deposition of NbSi2 on itself. The slab was cut from the crystal at rev-vdW-DF2's lattice (a = 4.810, c = 6.607 Å), and is 7.6 Å thick, with its lowest 52% of atoms held and Si outermost. In rev-vdW-DF2 it had the lowest surface energy, by only 1 to 3%, of 24 endings of 6 low-index faces that aren't polar, each in its smallest cell, at chemical potentials midway between those of the film's equilibria with its two neighbouring solids. In rev-vdW-DF2's tests of this slab with Cl, CO and an adatom, a finer k-mesh than the energies' moved an energy of adsorption by up to 0.006 eV (0.5%), a wider cell (where the site was the same) by 0.01 eV (1.0%), and more held layers by 0.03 eV (2.5%), where the percentages are of those energies' mean size.", "method": "Plane-wave PAW DFT. rev-vdW-DF2 made the structures and vibrations, from starts that learned potentials proposed, and r²SCAN+rVV10, optB88-vdW and RPBE are single points on those structures. optB88-vdW is close kin to rev-vdW-DF2, so their agreement shows little, and RPBE has no dispersion, so it binds large fragments too weakly. A star marks what is adsorbed. Each fragment is alone in its cell on a clean face, where a film that grows is crowded and rough. Energies are electronic, with no zero-point energy unless they say so. The slab is Nb27Si60, with its lowest 45 atoms held, in a cell of 1.53 nm² by 25 Å, with a dipole correction. Its k-mesh is 2×2 shifted for structures and 3×3 shifted for energies, which are extrapolated from a Gaussian smearing of 0.2 eV. Each energy had a search for lower electronic states. rev-vdW-DF2's also tested for a magnet, and the other methods have spin only where it found one. Free molecules and solids were relaxed in rev-vdW-DF2 too, in cells and meshes of their own, and each method has one cutoff for them and the slab. Atoms count as bonded within 1.22 times the sum of their covalent radii plus 0.1 Å, and hollows of different stacking aren't told apart. Wavenumbers are with the slab held still, so by the reduced mass the stretch of a bond to one of its atoms is too low, by up to about half where that atom is much the lighter.", "search": "The learned potential PET-MAD relaxed 112 starts, which were made by docking it at random sites. It then tried 96 changes to the lowest. Another learned potential relaxed 144 more starts. DFT relaxed 5 of the proposed structures.", "known_errors": ["Against 9 binding energies of H, O and small molecules on Ru, Rh and Ir, derived from measurements, the mean absolute error was 0.33 eV (29% of the mean size) in rev-vdW-DF2, 0.49 (43%) in r²SCAN+rVV10, 0.33 (29%) in optB88-vdW and 0.29 (25%) in RPBE. In rev-vdW-DF2, all of them were too strong. RPBE's error is mostly that of NH₃ and two alkanes, which it binds too weakly or not at all. In rev-vdW-DF2, 7 differences between them of over 0.2 eV (0.61 on average) were 25% off, and 100% had the right sign. So rev-vdW-DF2 missed our pass mark (0.2 eV and 25%, with differences under 50% off and 85% right in sign). Trends between faces are barely tested. No measured case had a halogen, a precursor or a large ligand, or was on Mo or a compound.", "A random 75 early fragments were searched again, about three times as hard and from another seed. In rev-vdW-DF2 that found a state over 0.1 eV lower (3% of a mean formation energy) in 6 of them, by at most 0.8 eV. The larger ones among them had had about 50 to 65 starts on PET-MAD, where later ones have 112."], "first_starts_that_became_something_else_on_PET-MAD": {"SiN(CH3)2* + Br*": 14, "N(CH3)2* + Br* + Si*": 1}, "formation_energy_eV": {"reaction": "2 CH4(g) + NH3(g) + SiH4(g) + HBr(g) → SiBrN(CH3)2* + 5 H2(g)", "rev-vdW-DF2": -0.84, "r²SCAN+rVV10": -0.63, "optB88-vdW": -0.77, "RPBE": 0.95, "range": "1.79 eV, 224% of their mean size (0.21 eV without RPBE)", "signs": "differ, but only by RPBE's"}, "in_rev-vdW-DF2": {"bonded": "N to 1 Si; Si to 2 Nb and 1 Si", "bonds_to_the_slab_Å": {"N5–Si(s)": [1.95], "Si10–Si(s)": [2.5], "Si10–Nb(s)": [2.62, 2.63]}, "own_bonds_Å": {"C1–N5": 1.48, "N5–C6": 1.48, "N5–Si10": 1.93, "Si10–Br11": 2.31}, "bader_charge_e": -0.66, "bader_charges_e": {"C1": 0.28, "N5": -1.49, "C6": 0.28, "Si10": 0.77, "Br11": -0.65}, "work_function_eV": {"clean": 4.98, "with_it": 4.61}, "d_band_centre_of_the_bonded_atoms_when_clean_eV": 0.6, "largest_move_of_a_slab_atom_Å": 0.09, "poses_and_their_eV_above_it_on_the_structures_mesh": [["N to 1 Si; Si to 2 Nb and 1 Si", 0.0], ["N to 1 Si; Si to 2 Nb and 1 Si", 0.14], ["N to 1 Si; Si to 1 Nb and 2 Si", 0.39], ["N to 1 Nb; Si to 1 Nb and 2 Si", 0.42], ["N to 1 Nb; Si to 2 Nb and 1 Si", 0.51]], "structure_Å": "C1 0.00 0.00 2.26; H2 0.17 0.50 3.23; H3 -0.74 0.57 1.69; H4 -0.38 -1.02 2.43; N5 1.28 -0.07 1.53; C6 2.27 -0.77 2.38; H7 1.93 -1.79 2.61; H8 3.24 -0.82 1.87; H9 2.39 -0.20 3.32; Si10 1.91 1.53 0.65; Br11 2.10 2.88 2.51; Si(s) 1.16 -0.64 -0.34; Nb(s) 0.46 1.73 -1.51; Nb(s) 3.53 0.55 -1.18"}, "run_times": ["a search for a fragment's poses with the learned potential PET-MAD (98 atoms): 1,242 s on 16 vCPUs (Intel Xeon).", "relaxations with a learned potential, and not DFT (98 atoms): 26 s on one shared H100.", "rev-vdW-DF2 relaxation of a slab, 6 runs (87 to 98 atoms): 33 to 177 s each on 16 vCPUs (AMD EPYC).", "rev-vdW-DF2 single point on a slab, with a search for lower electronic states, 3 runs (87 to 98 atoms): 16 to 523 s each on 16 vCPUs (AMD EPYC, Intel Xeon).", "r²SCAN+rVV10 single point on a slab, with a search for lower electronic states, 2 runs (87 to 98 atoms): 89 to 137 s each on 16 vCPUs (AMD EPYC).", "optB88-vdW single point on a slab, with a search for lower electronic states, 2 runs (87 to 98 atoms): 48 to 86 s each on 16 vCPUs (AMD EPYC, Intel Xeon).", "RPBE single point on a slab, with a search for lower electronic states, 2 runs (87 to 98 atoms): 24 to 139 s each on 16 vCPUs (AMD EPYC, Intel Xeon).", "rev-vdW-DF2 force constants of an adsorbate by finite differences in the DFT code, 2 runs (98 atoms): 458 to 742 s each on 16 vCPUs (AMD EPYC, Intel Xeon)."]}